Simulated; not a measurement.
{"material": "amorphous Al₀.₇Mg₀.₃O₁.₃₅ on monolayer WSe₂", "family": "amorphous insulators on monolayer channels", "design": {"channel": "WSe2", "host": "Al", "guest": "Mg", "share": 0.3, "nitrogen": 0}, "what": "one periodic stack of amorphous Al₀.₇Mg₀.₃O₁.₃₅ and monolayer WSe₂, with two interfaces", "formula": "Al44Mg19W12H8O89Se24", "method": "A stack is periodic, with one perfect trigonal prismatic sheet of 12 formula units between the two faces of a film of the insulator. The film was melted and quenched alone by the learned potential PET-MAD, with every mass set to 25 u, and four hydrogens on each face, which extra anions balance (two H₂O in an oxide). Restraints kept it within 21 Å, the anions apart, and each hydrogen on an anion near its face. That potential, with D3's dispersion, laid the sheet on the film and set the stack's height. Then r²SCAN+rVV10 relaxed its atoms for up to about eight steps at Γ, and r²SCAN at one other k-point lined up the sheet and the film's middle by the potentials at their atoms. The insulator's edges are medians over 6 cells of the glass alone, which PET-MAD quenched and r²SCAN relaxed. They are from PBE0 with 1/ε∞ of exact exchange, in one snapshot of PET-MAD's zero-point and 300 K vibrations. The sheet is cut from the 2H crystal, as r²SCAN+rVV10 relaxes that. Its edges are the free sheet's in HSE06, each moved as spin–orbit coupling moves r²SCAN's. The code is our DFT code, but for the crystal, the spin–orbit shifts and the glass's ε∞, which are VASP's.", "check_against_measurements": {"summary": "This method failed its check, against 20 barriers for holes by photoemission on MoS₂ and WS₂ of one or more layers. A change of insulator was 1.31 eV off (root mean square), where 0.5 was allowed and predicting no change gives 1.28. The values were 1.0 eV off, and the worst, one each of TiO₂ and ZnO, 2.5 eV. Three changes of channel on silica were 0.95 eV off, against 0.57. Six conduction edges by internal photoemission were from 0.4 eV too low to 1.4 eV too high. These figures are from before hydrogen was tethered to the anions in the melt. The channel's gap, which the barrier for electrons subtracts, is unchecked, as are the density, the permittivity and the bonds.", "properties": {}}, "caveats": ["The barriers rest on the dipoles of the film's faces, which the potential and the assumed amount of hydrogen set, and the standard errors leave that out. The potential feels no long-range field, and nothing keeps a film unpolarised. So a stack's barriers are for the film's middle, between faces whose own can differ by 2 eV. An insulator that is grown on a sheet may meet it quite differently, and its screening of the sheet's gap isn't included.", "A stack has a gap if r²SCAN gives it over 0.3 eV at its one k-point. The others are averaged in, and the mean is unsound if they are the majority.", "By our own rule, a cell is partly crystallised if its cations' strongest Bragg peak is over half a perfect crystal's. Glassy ones have 0.15 to 0.4 of it, and some lie between.", "The hybrid's gaps of these glasses can miss those of real films by about 2 eV either way. Silica's is 9.9 eV against a measured 8.9 (Afanas'ev and Stesmans, 2000).", "The quick quench leaves defects in some films, such as molecules of water, or silicon with under four anions."], "this_stack": {"electron_barrier_ev": 2.125, "hole_barrier_ev": 3.069, "r2scan_gap_at_one_k_point_ev": 2.205}, "mean_of_all_stacks": {"electron_barrier_ev": 1.828, "hole_barrier_ev": 3.365, "percent_with_a_gap": 100.0}, "partly_crystallised": false, "strongest_bragg_peak_of_the_cations": 0.189, "closest_pair_across_without_hydrogen": {"atoms": "Se–O", "angstrom": 3.01}, "hydrogens_on_no_anion": 0, "oxygens_with_two_or_more_hydrogens": 0, "quench_ps": 14.1, "structure_from_learned_potential": {"lattice_angstrom": [[11.424, 0.0, 0.0], [-5.712, 9.894, 0.0], [0.0, 0.0, 25.965]], "sites_fractional": [["W", 0.1791, 0.6695, 0.0607], ["Se", 0.8459, 0.3366, 0.9956], ["Se", 0.8479, 0.3382, 0.1208], ["W", 0.3458, 0.0018, 0.0623], ["Se", 0.0141, 0.672, 0.9963], ["Se", 0.0118, 0.6677, 0.1252], ["W", 0.1789, 0.169, 0.0618], ["Se", 0.8458, 0.834, 0.9982], ["Se", 0.8447, 0.8356, 0.1257], ["W", 0.3452, 0.5021, 0.0608], ["Se", 0.0132, 0.1668, 0.9964], ["Se", 0.0116, 0.1703, 0.1248], ["W", 0.512, 0.8351, 0.0609], ["Se", 0.1807, 0.5042, 0.9959], ["Se", 0.178, 0.5017, 0.1244], ["W", 0.5126, 0.3367, 0.0611], ["Se", 0.1795, 0.0017, 0.9993], ["Se", 0.1793, 0.0028, 0.1263], ["W", 0.678, 0.668, 0.0615], ["Se", 0.3449, 0.3349, 0.9972], ["Se", 0.3462, 0.3363, 0.1255], ["W", 0.8459, 0.0021, 0.061], ["Se", 0.512, 0.6682, 0.9971], ["Se", 0.5112, 0.6685, 0.1252], ["W", 0.6789, 0.168, 0.0596], ["Se", 0.3459, 0.8367, 0.9971], ["Se", 0.3457, 0.8345, 0.1256], ["W", 0.8462, 0.5055, 0.0595], ["Se", 0.5104, 0.1682, 0.9976], ["Se", 0.5152, 0.1705, 0.1248], ["W", 0.0126, 0.8353, 0.0622], ["Se", 0.6778, 0.5029, 0.9963], ["Se", 0.6798, 0.5021, 0.125], ["W", 0.0146, 0.336, 0.0592], ["Se", 0.6793, 0.9997, 0.9957], ["Se", 0.679, 0.0031, 0.1249], ["Mg", 0.3392, 0.1866, 0.7248], ["O", 0.0578, 0.8012, 0.3339], ["O", 0.6431, 0.5037, 0.4724], ["O", 0.8878, 0.351, 0.3252], ["O", 0.167, 0.3204, 0.5148], ["Al", 0.0214, 0.3423, 0.5017], ["Al", 0.8037, 0.1728, 0.3388], ["Al", 0.5053, 0.1263, 0.4924], ["Al", 0.6528, 0.1187, 0.8238], ["O", 0.4623, 0.5172, 0.6888], ["O", 0.755, 0.2347, 0.2289], ["Al", 0.4581, 0.8091, 0.3235], ["O", 0.207, 0.1002, 0.5067], ["O", 0.9058, 0.1082, 0.6718], ["O", 0.4716, 0.5315, 0.8075], ["Al", 0.0433, 0.8078, 0.6322], ["O", 0.2126, 0.5268, 0.823], ["O", 0.1797, 0.8285, 0.5264], ["Al", 0.9317, 0.8692, 0.8173], ["O", 0.1126, 0.1885, 0.8381], ["O", 0.8696, 0.967, 0.4025], ["Al", 0.8615, 0.9468, 0.3349], ["Al", 0.8053, 0.543, 0.4525], ["O", 0.4406, 0.1906, 0.4442], ["O", 0.9105, 0.3148, 0.5543], ["O", 0.7069, 0.6558, 0.562], ["Mg", 0.8362, 0.8656, 0.5672], ["Mg", 0.5396, 0.838, 0.5039], ["O", 0.4464, 0.0862, 0.5569], ["O", 0.2233, 0.8791, 0.6252], ["Al", 0.1549, 0.9658, 0.3136], ["O", 0.4241, 0.1249, 0.6747], ["Mg", 0.6618, 0.0441, 0.255], ["O", 0.9096, 0.7046, 0.4294], ["Al", 0.8228, 0.5586, 0.8274], ["O", 0.9944, 0.7349, 0.695], ["Al", 0.0348, 0.0969, 0.6388], ["Al", 0.9528, 0.1481, 0.8081], ["O", 0.6461, 0.7463, 0.466], ["O", 0.7299, 0.2716, 0.6905], ["Al", 0.3431, 0.9523, 0.6752], ["O", 0.8043, 0.5237, 0.7568], ["O", 0.9599, 0.9095, 0.5081], ["O", 0.9764, 0.9166, 0.6325], ["O", 0.9381, 0.1494, 0.4867], ["O", 0.2924, 0.3247, 0.7498], ["Al", 0.3324, 0.481, 0.3544], ["Al", 0.2244, 0.1249, 0.8452], ["O", 0.3886, 0.7352, 0.4525], ["O", 0.5793, 0.8682, 0.3759], ["O", 0.4504, 0.7363, 0.7489], ["Al", 0.4598, 0.8844, 0.414], ["O", 0.2206, 0.4741, 0.4091], ["Mg", 0.8223, 0.1145, 0.5639], ["O", 0.919, 0.9909, 0.78], ["O", 0.269, 0.7962, 0.8378], ["Al", 0.8209, 0.6461, 0.7115], ["O", 0.6988, 0.3816, 0.5878], ["O", 0.3642, 0.8736, 0.36], ["O", 0.5884, 0.744, 0.8647], ["O", 0.5069, 0.9911, 0.7882], ["O", 0.9954, 0.2971, 0.7749], ["Mg", 0.3802, 0.6565, 0.6791], ["O", 0.794, 0.703, 0.8189], ["O", 0.9537, 0.6639, 0.5939], ["O", 0.4187, 0.642, 0.33], ["Al", 0.5716, 0.8982, 0.6095], ["Mg", 0.0567, 0.6341, 0.5371], ["O", 0.1069, 0.6324, 0.4124], ["Al", 0.7725, 0.5607, 0.5923], ["O", 0.989, 0.1065, 0.5762], ["O", 0.485, 0.9042, 0.2684], ["O", 0.7379, 0.4676, 0.275], ["O", 0.4265, 0.834, 0.5682], ["O", 0.9456, 0.363, 0.4461], ["O", 0.0556, 0.8375, 0.7955], ["O", 0.6831, 0.244, 0.4937], ["Al", 0.7908, 0.3613, 0.5394], ["Mg", 0.2582, 0.375, 0.8207], ["O", 0.0426, 0.0346, 0.319], ["Al", 0.3271, 0.9117, 0.5649], ["O", 0.5101, 0.9866, 0.4684], ["O", 0.6978, 0.0124, 0.7266], ["Al", 0.2763, 0.0998, 0.415], ["O", 0.9677, 0.5782, 0.8567], ["O", 0.5478, 0.1311, 0.8736], ["O", 0.7193, 0.5686, 0.6562], ["O", 0.2616, 0.9828, 0.2602], ["Mg", 0.5376, 0.289, 0.8363], ["O", 0.2096, 0.4895, 0.7061], ["Al", 0.8887, 0.1183, 0.4231], ["O", 0.3009, 0.0835, 0.3488], ["Al", 0.111, 0.4632, 0.7598], ["O", 0.2006, 0.2031, 0.4116], ["O", 0.7842, 0.0869, 0.8413], ["Mg", 0.8192, 0.9398, 0.7168], ["O", 0.9832, 0.217, 0.3697], ["O", 0.4188, 0.5216, 0.5128], ["Al", 0.2628, 0.3863, 0.6739], ["Al", 0.7709, 0.286, 0.4336], ["Al", 0.2251, 0.6077, 0.4465], ["O", 0.7471, 0.7669, 0.3375], ["Al", 0.0967, 0.7591, 0.7481], ["Al", 0.072, 0.1282, 0.5173], ["O", 0.2848, 0.4819, 0.6149], ["O", 0.1963, 0.2115, 0.6612], ["O", 0.2652, 0.8842, 0.7351], ["Al", 0.1288, 0.631, 0.8333], ["Al", 0.7525, 0.3268, 0.2854], ["Mg", 0.3029, 0.3792, 0.4519], ["O", 0.6385, 0.1642, 0.3125], ["Al", 0.4628, 0.4493, 0.7497], ["O", 0.3233, 0.0961, 0.7993], ["O", 0.1641, 0.9226, 0.431], ["O", 0.1617, 0.536, 0.5131], ["O", 0.5714, 0.7598, 0.6419], ["O", 0.8766, 0.5194, 0.509], ["O", 0.3659, 0.2852, 0.8671], ["O", 0.6922, 0.2756, 0.8005], ["Al", 0.6205, 0.6511, 0.6659], ["O", 0.6927, 0.9178, 0.5575], ["Mg", 0.5511, 0.3771, 0.4147], ["Al", 0.334, 0.9441, 0.7997], ["O", 0.9029, 0.9194, 0.88], ["O", 0.6582, 0.4806, 0.8573], ["Mg", 0.0367, 0.4247, 0.3769], ["Al", 0.6253, 0.6178, 0.8437], ["O", 0.0874, 0.6064, 0.7647], ["Al", 0.0696, 0.7614, 0.3966], ["O", 0.7954, 0.0377, 0.302], ["O", 0.4546, 0.8893, 0.6708], ["Al", 0.7697, 0.142, 0.6799], ["Al", 0.1209, 0.9272, 0.4959], ["Al", 0.2743, 0.4783, 0.5491], ["Al", 0.1254, 0.2004, 0.3503], ["O", 0.4551, 0.4748, 0.396], ["Mg", 0.8406, 0.8259, 0.4483], ["O", 0.1589, 0.9931, 0.8886], ["O", 0.7393, 0.407, 0.4072], ["Mg", 0.4247, 0.0276, 0.3102], ["Mg", 0.5789, 0.2015, 0.6246], ["Mg", 0.4182, 0.6809, 0.8189], ["Mg", 0.5747, 0.6973, 0.3893], ["Al", 0.5276, 0.9039, 0.7343], ["O", 0.6768, 0.0856, 0.62], ["Al", 0.6932, 0.3464, 0.7415], ["O", 0.536, 0.3461, 0.7491], ["O", 0.7408, 0.7434, 0.716], ["O", 0.7488, 0.1387, 0.4048], ["Mg", 0.7345, 0.9217, 0.8811], ["O", 0.228, 0.3456, 0.3173], ["Al", 0.5962, 0.6041, 0.5065], ["H", 0.2385, 0.9091, 0.2371], ["H", 0.8131, 0.279, 0.2], ["H", 0.8186, 0.5479, 0.2861], ["H", 0.7647, 0.7033, 0.3199], ["H", 0.369, 0.3073, 0.9034], ["H", 0.9838, 0.9533, 0.9009], ["H", 0.1754, 0.9186, 0.8852], ["H", 0.5382, 0.1094, 0.9096]]}, "structure_after_r2scan": {"lattice_angstrom": [[11.424, 0.0, 0.0], [-5.712, 9.894, 0.0], [0.0, 0.0, 25.965]], "sites_fractional": [["W", 0.247, 0.7216, 0.0626], ["Se", 0.9142, 0.3892, 0.9978], ["Se", 0.9154, 0.3898, 0.1255], ["W", 0.4151, 0.0565, 0.0636], ["Se", 0.0813, 0.7236, 0.9982], ["Se", 0.0812, 0.7213, 0.1274], ["W", 0.2472, 0.2217, 0.0638], ["Se", 0.9155, 0.8875, 0.0002], ["Se", 0.9148, 0.8888, 0.1279], ["W", 0.4141, 0.5562, 0.0632], ["Se", 0.0815, 0.2207, 0.9983], ["Se", 0.0802, 0.2224, 0.1275], ["W", 0.5798, 0.8869, 0.0628], ["Se", 0.2481, 0.5557, 0.998], ["Se", 0.2466, 0.5549, 0.1271], ["W", 0.5821, 0.3895, 0.0634], ["Se", 0.2492, 0.0566, 0.9998], ["Se", 0.2488, 0.0563, 0.1284], ["W", 0.7472, 0.7211, 0.0637], ["Se", 0.4142, 0.3889, 0.9997], ["Se", 0.4148, 0.3896, 0.1277], ["W", 0.9149, 0.0551, 0.063], ["Se", 0.5816, 0.7214, 0.9988], ["Se", 0.5802, 0.7217, 0.1279], ["W", 0.7469, 0.2217, 0.0623], ["Se", 0.414, 0.8895, 0.9986], ["Se", 0.4136, 0.8877, 0.1273], ["W", 0.9144, 0.5566, 0.0623], ["Se", 0.5805, 0.2233, 0.9988], ["Se", 0.5823, 0.2229, 0.1276], ["W", 0.083, 0.8894, 0.0638], ["Se", 0.7473, 0.5559, 0.9984], ["Se", 0.7485, 0.5553, 0.1279], ["W", 0.0816, 0.3884, 0.062], ["Se", 0.7471, 0.053, 0.9981], ["Se", 0.7464, 0.0538, 0.1263], ["Mg", 0.3392, 0.1712, 0.7319], ["O", 0.0386, 0.7926, 0.3335], ["O", 0.6257, 0.4927, 0.4719], ["O", 0.873, 0.3453, 0.3219], ["O", 0.15, 0.314, 0.516], ["Al", 0.0049, 0.3354, 0.5007], ["Al", 0.7917, 0.1669, 0.3362], ["Al", 0.4891, 0.1149, 0.4912], ["Al", 0.6393, 0.1014, 0.8235], ["O", 0.446, 0.5058, 0.6884], ["O", 0.7587, 0.2224, 0.2254], ["Al", 0.4465, 0.799, 0.3212], ["O", 0.1882, 0.0929, 0.5082], ["O", 0.8872, 0.0977, 0.6714], ["O", 0.454, 0.5102, 0.8072], ["Al", 0.0255, 0.7978, 0.632], ["O", 0.1978, 0.5191, 0.8222], ["O", 0.1638, 0.8214, 0.5255], ["Al", 0.9125, 0.8538, 0.8162], ["O", 0.1012, 0.1659, 0.8413], ["O", 0.8612, 0.9636, 0.4019], ["Al", 0.8495, 0.9394, 0.3345], ["Al", 0.7875, 0.5335, 0.451], ["O", 0.4227, 0.1786, 0.4433], ["O", 0.8923, 0.3053, 0.553], ["O", 0.6886, 0.6457, 0.5617], ["Mg", 0.8188, 0.8581, 0.5664], ["Mg", 0.5212, 0.8262, 0.5032], ["O", 0.4302, 0.0748, 0.5558], ["O", 0.2061, 0.8678, 0.6253], ["Al", 0.1396, 0.9556, 0.3121], ["O", 0.4099, 0.1108, 0.6758], ["Mg", 0.6513, 0.0324, 0.2534], ["O", 0.8895, 0.6943, 0.4268], ["Al", 0.8084, 0.5482, 0.8288], ["O", 0.9775, 0.7225, 0.6945], ["Al", 0.0145, 0.0878, 0.6366], ["Al", 0.9412, 0.1294, 0.8105], ["O", 0.6302, 0.7365, 0.4649], ["O", 0.7206, 0.2623, 0.6931], ["Al", 0.3257, 0.9382, 0.6755], ["O", 0.7898, 0.5118, 0.7584], ["O", 0.9409, 0.8942, 0.5076], ["O", 0.9597, 0.9075, 0.6334], ["O", 0.9252, 0.144, 0.4848], ["O", 0.2771, 0.3042, 0.7457], ["Al", 0.3184, 0.4719, 0.353], ["Al", 0.2146, 0.1063, 0.8533], ["O", 0.3734, 0.7264, 0.4504], ["O", 0.5675, 0.857, 0.3738], ["O", 0.4333, 0.72, 0.7488], ["Al", 0.4489, 0.8755, 0.4118], ["O", 0.2051, 0.4661, 0.4073], ["Mg", 0.7996, 0.1043, 0.562], ["O", 0.9043, 0.9772, 0.7786], ["O", 0.2491, 0.7859, 0.8404], ["Al", 0.8045, 0.6328, 0.7122], ["O", 0.6823, 0.3727, 0.5871], ["O", 0.354, 0.865, 0.3575], ["O", 0.5685, 0.7241, 0.8649], ["O", 0.4909, 0.9737, 0.7895], ["O", 0.0079, 0.2891, 0.7807], ["Mg", 0.3638, 0.6452, 0.6773], ["O", 0.7747, 0.6883, 0.8196], ["O", 0.9361, 0.6547, 0.5931], ["O", 0.4055, 0.6316, 0.3278], ["Al", 0.554, 0.8862, 0.609], ["Mg", 0.0393, 0.6273, 0.5354], ["O", 0.0912, 0.6255, 0.4111], ["Al", 0.7548, 0.5519, 0.5924], ["O", 0.9602, 0.0874, 0.5743], ["O", 0.4736, 0.8924, 0.2656], ["O", 0.7048, 0.4361, 0.2595], ["O", 0.4077, 0.8222, 0.5682], ["O", 0.9298, 0.3544, 0.4443], ["O", 0.0353, 0.8206, 0.7959], ["O", 0.6668, 0.2346, 0.4925], ["Al", 0.7735, 0.3532, 0.5382], ["Mg", 0.2089, 0.3445, 0.8102], ["O", 0.0301, 0.028, 0.3174], ["Al", 0.3094, 0.901, 0.5646], ["O", 0.4974, 0.9778, 0.4663], ["O", 0.6798, 0.9988, 0.7265], ["Al", 0.2612, 0.0899, 0.4122], ["O", 0.9519, 0.5645, 0.8579], ["O", 0.5497, 0.1144, 0.8787], ["O", 0.704, 0.559, 0.6564], ["O", 0.2419, 0.9639, 0.2584], ["Mg", 0.5323, 0.272, 0.8479], ["O", 0.1943, 0.4768, 0.7064], ["Al", 0.8773, 0.1147, 0.4211], ["O", 0.2868, 0.0728, 0.3465], ["Al", 0.0968, 0.4576, 0.7593], ["O", 0.1868, 0.1946, 0.41], ["O", 0.7727, 0.0718, 0.8402], ["Mg", 0.8034, 0.9278, 0.7154], ["O", 0.9705, 0.2123, 0.3671], ["O", 0.4023, 0.5138, 0.5117], ["Al", 0.2494, 0.3781, 0.6714], ["Al", 0.7547, 0.277, 0.4322], ["Al", 0.2096, 0.6001, 0.4447], ["O", 0.7432, 0.7581, 0.3368], ["Al", 0.0798, 0.7487, 0.7478], ["Al", 0.0555, 0.1232, 0.5178], ["O", 0.2752, 0.4862, 0.6145], ["O", 0.1755, 0.2103, 0.6525], ["O", 0.2489, 0.875, 0.7361], ["Al", 0.1132, 0.6205, 0.8341], ["Al", 0.7409, 0.3152, 0.2791], ["Mg", 0.2865, 0.3707, 0.4513], ["O", 0.6267, 0.1543, 0.3073], ["Al", 0.446, 0.4325, 0.7485], ["O", 0.3123, 0.0812, 0.8049], ["O", 0.147, 0.9151, 0.4304], ["O", 0.1454, 0.5291, 0.5114], ["O", 0.5614, 0.7534, 0.6426], ["O", 0.8605, 0.5098, 0.5069], ["O", 0.3608, 0.251, 0.8787], ["O", 0.6745, 0.2597, 0.8029], ["Al", 0.6051, 0.641, 0.667], ["O", 0.6727, 0.9074, 0.5563], ["Mg", 0.5333, 0.366, 0.4144], ["Al", 0.3191, 0.929, 0.8011], ["O", 0.8852, 0.9057, 0.8788], ["O", 0.6453, 0.4674, 0.8601], ["Mg", 0.02, 0.4197, 0.375], ["Al", 0.6059, 0.5983, 0.8439], ["O", 0.0707, 0.5966, 0.7649], ["Al", 0.0518, 0.7532, 0.3962], ["O", 0.7837, 0.029, 0.3009], ["O", 0.435, 0.8729, 0.6714], ["Al", 0.7501, 0.1285, 0.6796], ["Al", 0.1043, 0.921, 0.4957], ["Al", 0.2593, 0.474, 0.5487], ["Al", 0.1117, 0.1932, 0.3487], ["O", 0.4399, 0.4657, 0.3952], ["Mg", 0.8246, 0.8191, 0.4475], ["O", 0.1372, 0.9653, 0.8931], ["O", 0.7218, 0.397, 0.4059], ["Mg", 0.4105, 0.016, 0.3069], ["Mg", 0.5585, 0.1907, 0.623], ["Mg", 0.4018, 0.6574, 0.8181], ["Mg", 0.5617, 0.6856, 0.3876], ["Al", 0.5104, 0.8873, 0.7346], ["O", 0.6559, 0.0736, 0.6202], ["Al", 0.6791, 0.334, 0.7438], ["O", 0.5241, 0.3347, 0.7471], ["O", 0.7247, 0.7306, 0.7176], ["O", 0.7355, 0.1325, 0.402], ["Mg", 0.7157, 0.9021, 0.8789], ["O", 0.2169, 0.3366, 0.3154], ["Al", 0.5801, 0.5948, 0.5056], ["H", 0.2157, 0.885, 0.2377], ["H", 0.8385, 0.2647, 0.2044], ["H", 0.7528, 0.5253, 0.2735], ["H", 0.7982, 0.7157, 0.3359], ["H", 0.3624, 0.2972, 0.9099], ["H", 0.9649, 0.9329, 0.9], ["H", 0.1435, 0.8861, 0.8852], ["H", 0.4991, 0.0494, 0.9049]]}, "definitions": "The barrier for holes is the channel's valence edge less the insulator's, and that for electrons is the insulator's conduction edge less the channel's. By our own rule, the glass's valence edge passes over one filled level for every 20 anions, which in oxides usually puts it 0.2 to 0.7 eV under the highest, and with nitrogen can put it further. Its conduction edge passes over up to as many empty levels that are spread over fewer than ten atoms.", "run_times": ["r²SCAN and HSE06 on the channel in our DFT code, 2 runs (3 to 12 atoms): 24 to 45 s each on 16 vCPUs (AMD EPYC, Intel Xeon).", "melt, quench and vibrations of the glass with PET-MAD, 6 runs (127 atoms): 1,155 to 2,069 s each on 4 vCPUs (AMD EPYC, Intel Xeon).", "r²SCAN relaxation of the glass in our DFT code, 6 runs (127 atoms): 81 to 301 s each on 16 vCPUs (AMD EPYC, Intel Xeon).", "levels of the glass in our DFT code, once with HSE06 and twice with dielectric-dependent PBE0, 6 runs (127 atoms): 262 to 543 s each on 16 vCPUs (Intel Xeon).", "melt and quench of the film with PET-MAD, 16 runs (160 atoms): 1,743 to 3,403 s each on 4 vCPUs (AMD EPYC, Intel Xeon).", "relaxation of the sheet on the film with PET-MAD and D3, 16 runs (196 atoms): 512 to 1,258 s each on 4 vCPUs (AMD EPYC).", "r²SCAN+rVV10 relaxation of the stack in our DFT code, 16 runs (196 atoms): 67 to 188 s each on 16 vCPUs (AMD EPYC, Intel Xeon)."]}